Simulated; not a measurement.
{"formula": "Hg2PCl2", "space_group": "C2/m", "property": "refractive index and optical absorption", "method": {"name": "r²SCAN+rVV10 by independent particles, moved to HSE06's gap, without excitons, local fields, phonons or spin–orbit coupling", "program": "dft", "known_error": "In our tests on 54 crystals with direct gaps over 1.2 eV, it missed the refractive index measured below the gap by 3% on average, while Abbe numbers were about a quarter too high, and absorption near the edge was often only half the measured."}, "notes": ["Local fields, which are strong in a molecule or a molecular ion, would lower the index most along its bonds, and can halve the birefringence. If p, d or f levels of Hg form a band edge, spin–orbit coupling mixes them, which can brighten a weak or forbidden transition, though not one that parity forbids, and can shrink the spread between polarisations.", "The onsets share the error of HSE06's gap. In our tests on 150 semiconductors to which it gave 1 to 4 eV, HSE06 missed the measured gap by 0.3 eV on average, and was up to about 1 eV too narrow in ionic ones.", "Coordinates of k are in the reciprocal axes of the conventional cell.", "The remaining notes are on the crystal's structure and ground state.", "The gap in r²SCAN+rVV10 is typically 20 to 30% too narrow, by our tests."], "structure": {"cell": {"a": 8.66, "b": 7.97, "c": 7.685, "beta": 117.33}, "sites": [["Hg", "4e", 0.25, 0.25, 0], ["Hg", "4i", 0.2164, 0, 0.4281], ["P", "4i", 0.141, 0, 0.0858], ["Cl", "4h", 0, 0.2243, 0.5], ["Cl", "4i", 0.3946, 0, 0.7807]], "relaxed_in": "r²SCAN+rVV10", "starting_structure": "a calculated one from the Materials Project"}, "values": {"refractive_index_at_long_wavelengths": 2.46, "electronic_permittivity": 6.04, "refractive_index_at_589_nm": 2.62, "refractive_index_at_589_nm_by_polarisation": {"nearly perpendicular to the bc plane": 2.54, "along b": 2.64, "at 9° from c": 2.67}, "birefringence_at_long_wavelengths": 0.106, "birefringence_at_589_nm": 0.133, "abbe_number": 12, "onset_of_direct_absorption_at_1_per_μm_eV": 3.3, "onset_above_band_gap_eV": 0.74, "onset_of_direct_absorption_at_10_per_μm_eV": 3.58, "direct_absorption_at_589_nm_per_μm": 0, "efficiency_of_an_ideal_solar_cell_0.5_μm_thick_by_direct_absorption_percent": 1.7}, "ground_state": {"method": "r²SCAN+rVV10", "program": "dft", "energy_above_hull_meV_per_atom": 0, "magnetic_order": "none"}, "notes_on_the_results": {"notes": ["Every transition is moved up by 0.68 eV, which makes the least direct gap 3.22 eV, as in HSE06. The band gap in HSE06 is 2.56 eV, and without phonons nothing is absorbed between the two.", "The transition across r²SCAN+rVV10's least direct gap, at a point near k = (0.47, 0, −0.04), is weak: its Kane energy 2|p|²/m is 0.66 eV, as a mean over polarisations. The first transition at that point whose mean Kane energy is 1 eV or more lies 0.36 eV higher.", "Some polarisation reaches 1 per μm at 3.23 eV, and at 3.49 eV all of them do, a spread of 0.25 eV. The first polarisation lies at 14° from c and the last at 47° from a, 85° apart.", "Up to 10 eV, the mean ε₂, smoothed, has a peak of 9.5 at 5.2 eV.", "Sunlight (AM1.5G) offers 5.5 mA/cm² above the band gap of 2.56 eV, of which a film 500 nm thick on a mirror, with no reflection at its front, absorbs 0.8 by direct transitions. With only the radiative loss of a perfect absorber with that gap, a film's efficiency would be 1.7%. With so indirect a gap a real film also absorbs with a phonon's help, as silicon does, and could be far more efficient."]}, "run_times": {"this_property": ["HSE06 single point with band energies (10 atoms, 45 k-points, bands at 7 k-points): 27 s on 16 vCPUs (AMD EPYC).", "r²SCAN+rVV10 single point with independent-particle optics, 2 runs (10 atoms, 75 k-points): 29 s (1 k-point for the optics, 20 empty bands) and 3.4 min (44 empty bands) on 4 vCPUs (AMD EPYC).", "Together these used 23 vCPU-minutes."]}}